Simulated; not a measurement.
{"material": "amorphous B₂Ba₂O₅ on GaN", "family": "amorphous insulators on GaN and silicon carbide", "design": {"channel": "GaN", "host": "Ba", "guest": "B", "share": 0.5, "nitrogen": 0}, "what": "one periodic stack of amorphous B₂Ba₂O₅ and GaN(0001), with two interfaces", "formula": "Ba26Ga120B26H18N120O74", "method": "Quenched from the melt with the learned potential PET-MAD, and partly relaxed in r²SCAN with the channel's inner planes held. The barriers use this stack's line-up, HSE06 edges for the channel, and dielectric-dependent PBE0 edges for the vibrating glass. The channel is two mirrored halves, whose backs are capped with hydrogen and face each other across a gap.", "check_against_measurements": {"summary": "Barriers for holes were compared with 18 photoemission values from three groups, mostly of simple oxides on GaN. A change of insulator within one group's values was 0.63 eV off, against 1.03 eV for predicting no change, but among the metal oxides alone it was hardly better than predicting no change. Barriers for electrons failed the same check (1.6 eV off, no better than no change), and oxynitrides, the interface's own dipole and the other properties are unchecked.", "properties": {"barrier for holes": {"bar": "missed, with an error in a change of 0.63 eV, where 0.5 was allowed and predicting no change gives 1.03", "least_change_taken_as_resolved": "0.65 eV"}}, "failed": {"barrier for electrons": "an error in a change of 1.63 eV, against a bar of 0.50 and 1.60 for predicting no change"}}, "known_limit": "Against 12 measured cases on GaN and SiC, ten of this method's conduction edges were within about 0.8 eV, as often high as low. MgO's was about 3 eV too low, and that of an oxide of Al and Ti 1.5 eV too high. So a change in the barrier for electrons between insulators was no better than predicting none.", "caveats": ["By our own rule, a cell is partly crystallised if its cations' strongest Bragg peak is over half a perfect crystal's. Glassy ones have 0.15 to 0.4 of it, and some lie between.", "The hybrid's gaps of these glasses can miss those of real films by about 2 eV either way. Silica's is 9.9 eV against a measured 8.9 (Afanas'ev and Stesmans, 2000), and MgO's barriers on GaN are 2.3 eV for holes and 0.1 for electrons, against a measured 1.2 and 2.8 (Supardan and colleagues, 2019)."], "quench_ps": 14.1, "partly_crystallised": false, "strongest_bragg_peak_of_the_cations": 0.188, "barriers_ev": {"electrons": 2.316, "holes": 0.484}, "r2scan_gap_at_one_k_point_ev": 1.337, "largest_force_left_ev_angstrom": 0.245, "structure_from_learned_potential": {"lattice_angstrom": [[9.567, 5.524, 0.0], [-9.567, 5.524, 0.0], [0.0, 0.0, 50.49]], "sites_fractional": [["Ga", 0.9965, 0.5023, 0.56], ["Ga", 0.1664, 0.8351, 0.5552], ["Ga", 0.0043, 0.0074, 0.5559], ["Ga", 0.1666, 0.3321, 0.5551], ["Ga", 0.3348, 0.6685, 0.5591], ["Ga", 0.3347, 0.1648, 0.5565], ["Ga", 0.5088, 0.5063, 0.5555], ["Ga", 0.6708, 0.8319, 0.5556], ["Ga", 0.5018, 0.001, 0.5471], ["Ga", 0.6674, 0.3309, 0.5542], ["Ga", 0.8322, 0.6709, 0.5568], ["Ga", 0.8288, 0.1638, 0.5557], ["N", 0.1668, 0.6667, 0.5446], ["N", 0.3341, 0.0001, 0.5417], ["N", 0.1721, 0.1682, 0.5424], ["N", 0.3356, 0.5022, 0.5444], ["N", 0.5021, 0.8328, 0.5435], ["N", 0.4994, 0.3325, 0.5439], ["N", 0.6698, 0.6694, 0.5411], ["N", 0.8348, 0.0013, 0.5432], ["N", 0.6677, 0.167, 0.5403], ["N", 0.8323, 0.5028, 0.5439], ["N", 0.0003, 0.8371, 0.5438], ["N", 0.9974, 0.3343, 0.5447], ["Ga", 0.1664, 0.6657, 0.5055], ["Ga", 0.3312, 0.0001, 0.503], ["Ga", 0.1673, 0.1668, 0.5042], ["Ga", 0.3339, 0.5006, 0.5052], ["Ga", 0.5, 0.8301, 0.5039], ["Ga", 0.4995, 0.3333, 0.5047], ["Ga", 0.6675, 0.6667, 0.5037], ["Ga", 0.8336, 0.0, 0.5045], ["Ga", 0.6688, 0.1685, 0.5024], ["Ga", 0.8344, 0.5015, 0.5051], ["Ga", 0.9991, 0.8335, 0.5048], ["Ga", 0.9997, 0.3344, 0.5053], ["N", 0.0, 0.5, 0.4916], ["N", 0.1667, 0.8333, 0.4916], ["N", 0.0, 0.0, 0.4916], ["N", 0.1667, 0.3333, 0.4916], ["N", 0.3333, 0.6667, 0.4916], ["N", 0.3333, 0.1667, 0.4916], ["N", 0.5, 0.5, 0.4916], ["N", 0.6667, 0.8333, 0.4916], ["N", 0.5, 0.0, 0.4916], ["N", 0.6667, 0.3333, 0.4916], ["N", 0.8333, 0.6667, 0.4916], ["N", 0.8333, 0.1667, 0.4916], ["Ga", 0.0, 0.5, 0.4528], ["Ga", 0.1667, 0.8333, 0.4528], ["Ga", 0.0, 0.0, 0.4528], ["Ga", 0.1667, 0.3333, 0.4528], ["Ga", 0.3333, 0.6667, 0.4528], ["Ga", 0.3333, 0.1667, 0.4528], ["Ga", 0.5, 0.5, 0.4528], ["Ga", 0.6667, 0.8333, 0.4528], ["Ga", 0.5, 0.0, 0.4528], ["Ga", 0.6667, 0.3333, 0.4528], ["Ga", 0.8333, 0.6667, 0.4528], ["Ga", 0.8333, 0.1667, 0.4528], ["N", 0.1667, 0.6667, 0.4401], ["N", 0.3333, 1.0, 0.4401], ["N", 0.1667, 0.1667, 0.4401], ["N", 0.3333, 0.5, 0.4401], ["N", 0.5, 0.8333, 0.4401], ["N", 0.5, 0.3333, 0.4401], ["N", 0.6667, 0.6667, 0.4401], ["N", 0.8333, 1.0, 0.4401], ["N", 0.6667, 0.1667, 0.4401], ["N", 0.8333, 0.5, 0.4401], ["N", 0.0, 0.8333, 0.4401], ["N", 1.0, 0.3333, 0.4401], ["Ga", 0.1667, 0.6667, 0.4014], ["Ga", 0.3333, 1.0, 0.4014], ["Ga", 0.1667, 0.1667, 0.4014], ["Ga", 0.3333, 0.5, 0.4014], ["Ga", 0.5, 0.8333, 0.4014], ["Ga", 0.5, 0.3333, 0.4014], ["Ga", 0.6667, 0.6667, 0.4014], ["Ga", 0.8333, 1.0, 0.4014], ["Ga", 0.6667, 0.1667, 0.4014], ["Ga", 0.8333, 0.5, 0.4014], ["Ga", 0.0, 0.8333, 0.4014], ["Ga", 1.0, 0.3333, 0.4014], ["N", 0.0, 0.5, 0.3887], ["N", 0.1667, 0.8333, 0.3887], ["N", 0.0, 0.0, 0.3887], ["N", 0.1667, 0.3333, 0.3887], ["N", 0.3333, 0.6667, 0.3887], ["N", 0.3333, 0.1667, 0.3887], ["N", 0.5, 0.5, 0.3887], ["N", 0.6667, 0.8333, 0.3887], ["N", 0.5, 0.0, 0.3887], ["N", 0.6667, 0.3333, 0.3887], ["N", 0.8333, 0.6667, 0.3887], ["N", 0.8333, 0.1667, 0.3887], ["Ga", 0.0, 0.5, 0.3499], ["Ga", 0.1667, 0.8333, 0.3499], ["Ga", 0.0, 0.0, 0.3499], ["Ga", 0.1667, 0.3333, 0.3499], ["Ga", 0.3333, 0.6667, 0.3499], ["Ga", 0.3333, 0.1667, 0.3499], ["Ga", 0.5, 0.5, 0.3499], ["Ga", 0.6667, 0.8333, 0.3499], ["Ga", 0.5, 0.0, 0.3499], ["Ga", 0.6667, 0.3333, 0.3499], ["Ga", 0.8333, 0.6667, 0.3499], ["Ga", 0.8333, 0.1667, 0.3499], ["N", 0.1667, 0.6667, 0.3373], ["N", 0.3333, 1.0, 0.3373], ["N", 0.1667, 0.1667, 0.3373], ["N", 0.3333, 0.5, 0.3373], ["N", 0.5, 0.8333, 0.3373], ["N", 0.5, 0.3333, 0.3373], ["N", 0.6667, 0.6667, 0.3373], ["N", 0.8333, 1.0, 0.3373], ["N", 0.6667, 0.1667, 0.3373], ["N", 0.8333, 0.5, 0.3373], ["N", 0.0, 0.8333, 0.3373], ["N", 1.0, 0.3333, 0.3373], ["H", 0.3333, 1.0, 0.3171], ["H", 0.1667, 0.1667, 0.3171], ["H", 0.3333, 0.5, 0.3171], ["H", 0.5, 0.8333, 0.3171], ["H", 0.6667, 0.6667, 0.3171], ["H", 0.6667, 0.1667, 0.3171], ["H", 0.8333, 0.5, 0.3171], ["H", 0.0, 0.8333, 0.3171], ["H", 1.0, 0.3333, 0.3171], ["Ga", 0.9983, 0.4969, 0.9994], ["Ga", 0.1657, 0.8319, 0.0071], ["Ga", 0.998, 0.9961, 0.9996], ["Ga", 0.1621, 0.336, 0.9991], ["Ga", 0.3328, 0.6651, 0.0049], ["Ga", 0.3344, 0.1736, 0.9992], ["Ga", 0.4967, 0.4946, 0.001], ["Ga", 0.6613, 0.833, 0.9997], ["Ga", 0.5019, 0.9966, 0.9998], ["Ga", 0.6672, 0.3286, 0.0003], ["Ga", 0.8313, 0.6693, 0.9989], ["Ga", 0.8304, 0.1674, 0.9996], ["N", 0.162, 0.664, 0.0143], ["N", 0.3339, 0.0025, 0.0109], ["N", 0.1633, 0.1674, 0.0113], ["N", 0.3302, 0.4954, 0.0136], ["N", 0.4992, 0.8336, 0.0147], ["N", 0.5027, 0.3312, 0.0135], ["N", 0.6633, 0.6663, 0.012], ["N", 0.8318, 0.9988, 0.0114], ["N", 0.6631, 0.1614, 0.0137], ["N", 0.8335, 0.5024, 0.0111], ["N", 0.9987, 0.8318, 0.0136], ["N", 0.9965, 0.3318, 0.0132], ["Ga", 0.1652, 0.6645, 0.0529], ["Ga", 0.336, 0.0027, 0.0516], ["Ga", 0.1661, 0.1672, 0.0507], ["Ga", 0.3328, 0.498, 0.052], ["Ga", 0.5013, 0.8345, 0.0524], ["Ga", 0.501, 0.3332, 0.0516], ["Ga", 0.6661, 0.6668, 0.051], ["Ga", 0.8329, 0.0002, 0.0508], ["Ga", 0.6668, 0.1662, 0.0517], ["Ga", 0.8335, 0.5005, 0.0506], ["Ga", 0.9978, 0.833, 0.0524], ["Ga", 0.9996, 0.3328, 0.0514], ["N", 0.0, 0.5, 0.0641], ["N", 0.1667, 0.8333, 0.0641], ["N", 0.0, 0.0, 0.0641], ["N", 0.1667, 0.3333, 0.0641], ["N", 0.3333, 0.6667, 0.0641], ["N", 0.3333, 0.1667, 0.0641], ["N", 0.5, 0.5, 0.0641], ["N", 0.6667, 0.8333, 0.0641], ["N", 0.5, 0.0, 0.0641], ["N", 0.6667, 0.3333, 0.0641], ["N", 0.8333, 0.6667, 0.0641], ["N", 0.8333, 0.1667, 0.0641], ["Ga", 0.0, 0.5, 0.1029], ["Ga", 0.1667, 0.8333, 0.1029], ["Ga", 0.0, 0.0, 0.1029], ["Ga", 0.1667, 0.3333, 0.1029], ["Ga", 0.3333, 0.6667, 0.1029], ["Ga", 0.3333, 0.1667, 0.1029], ["Ga", 0.5, 0.5, 0.1029], ["Ga", 0.6667, 0.8333, 0.1029], ["Ga", 0.5, 0.0, 0.1029], ["Ga", 0.6667, 0.3333, 0.1029], ["Ga", 0.8333, 0.6667, 0.1029], ["Ga", 0.8333, 0.1667, 0.1029], ["N", 0.1667, 0.6667, 0.1156], ["N", 0.3333, 1.0, 0.1156], ["N", 0.1667, 0.1667, 0.1156], ["N", 0.3333, 0.5, 0.1156], ["N", 0.5, 0.8333, 0.1156], ["N", 0.5, 0.3333, 0.1156], ["N", 0.6667, 0.6667, 0.1156], ["N", 0.8333, 1.0, 0.1156], ["N", 0.6667, 0.1667, 0.1156], ["N", 0.8333, 0.5, 0.1156], ["N", 0.0, 0.8333, 0.1156], ["N", 1.0, 0.3333, 0.1156], ["Ga", 0.1667, 0.6667, 0.1543], ["Ga", 0.3333, 1.0, 0.1543], ["Ga", 0.1667, 0.1667, 0.1543], ["Ga", 0.3333, 0.5, 0.1543], ["Ga", 0.5, 0.8333, 0.1543], ["Ga", 0.5, 0.3333, 0.1543], ["Ga", 0.6667, 0.6667, 0.1543], ["Ga", 0.8333, 1.0, 0.1543], ["Ga", 0.6667, 0.1667, 0.1543], ["Ga", 0.8333, 0.5, 0.1543], ["Ga", 0.0, 0.8333, 0.1543], ["Ga", 1.0, 0.3333, 0.1543], ["N", 0.0, 0.5, 0.167], ["N", 0.1667, 0.8333, 0.167], ["N", 0.0, 0.0, 0.167], ["N", 0.1667, 0.3333, 0.167], ["N", 0.3333, 0.6667, 0.167], ["N", 0.3333, 0.1667, 0.167], ["N", 0.5, 0.5, 0.167], ["N", 0.6667, 0.8333, 0.167], ["N", 0.5, 0.0, 0.167], ["N", 0.6667, 0.3333, 0.167], ["N", 0.8333, 0.6667, 0.167], ["N", 0.8333, 0.1667, 0.167], ["Ga", 0.0, 0.5, 0.2058], ["Ga", 0.1667, 0.8333, 0.2058], ["Ga", 0.0, 0.0, 0.2058], ["Ga", 0.1667, 0.3333, 0.2058], ["Ga", 0.3333, 0.6667, 0.2058], ["Ga", 0.3333, 0.1667, 0.2058], ["Ga", 0.5, 0.5, 0.2058], ["Ga", 0.6667, 0.8333, 0.2058], ["Ga", 0.5, 0.0, 0.2058], ["Ga", 0.6667, 0.3333, 0.2058], ["Ga", 0.8333, 0.6667, 0.2058], ["Ga", 0.8333, 0.1667, 0.2058], ["N", 0.1667, 0.6667, 0.2184], ["N", 0.3333, 1.0, 0.2184], ["N", 0.1667, 0.1667, 0.2184], ["N", 0.3333, 0.5, 0.2184], ["N", 0.5, 0.8333, 0.2184], ["N", 0.5, 0.3333, 0.2184], ["N", 0.6667, 0.6667, 0.2184], ["N", 0.8333, 1.0, 0.2184], ["N", 0.6667, 0.1667, 0.2184], ["N", 0.8333, 0.5, 0.2184], ["N", 0.0, 0.8333, 0.2184], ["N", 1.0, 0.3333, 0.2184], ["H", 0.3333, 1.0, 0.2386], ["H", 0.1667, 0.1667, 0.2386], ["H", 0.3333, 0.5, 0.2386], ["H", 0.5, 0.8333, 0.2386], ["H", 0.6667, 0.6667, 0.2386], ["H", 0.6667, 0.1667, 0.2386], ["H", 0.8333, 0.5, 0.2386], ["H", 0.0, 0.8333, 0.2386], ["H", 1.0, 0.3333, 0.2386], ["B", 0.4165, 0.3382, 0.9508], ["B", 0.5321, 0.5774, 0.8645], ["O", 0.2912, 0.3856, 0.7992], ["O", 0.3497, 0.2545, 0.7687], ["O", 0.8657, 0.5836, 0.7754], ["O", 0.3708, 0.4824, 0.6759], ["O", 0.2011, 0.0488, 0.8927], ["O", 0.89, 0.3974, 0.7373], ["Ba", 0.4328, 0.1023, 0.9207], ["O", 0.0041, 0.6507, 0.8487], ["B", 0.2469, 0.9968, 0.8731], ["B", 0.327, 0.6727, 0.9437], ["O", 0.8055, 0.153, 0.7305], ["Ba", 0.7402, 0.4093, 0.8505], ["O", 0.4435, 0.7807, 0.9312], ["O", 0.0847, 0.9628, 0.6785], ["Ba", 0.922, 0.9089, 0.6331], ["O", 0.5013, 0.9666, 0.9631], ["O", 0.3387, 0.1277, 0.5925], ["O", 0.6215, 0.8315, 0.9636], ["Ba", 0.1028, 0.6888, 0.8042], ["B", 0.813, 0.6345, 0.7938], ["O", 0.2175, 0.5583, 0.9319], ["O", 0.7055, 0.2136, 0.9258], ["O", 0.5517, 0.3538, 0.716], ["O", 0.7566, 0.964, 0.6697], ["O", 0.1406, 0.1798, 0.6307], ["Ba", 0.7645, 0.482, 0.6234], ["O", 0.7429, 0.9799, 0.83], ["O", 0.3266, 0.6844, 0.9699], ["O", 0.6661, 0.2847, 0.5893], ["B", 0.293, 0.9956, 0.6026], ["O", 0.3446, 0.9762, 0.6258], ["O", 0.6112, 0.2092, 0.6892], ["O", 0.6977, 0.8283, 0.7275], ["O", 0.9938, 0.9625, 0.9639], ["Ba", 0.5448, 0.9572, 0.7094], ["B", 0.9675, 0.3122, 0.8881], ["O", 0.3706, 0.6539, 0.7043], ["O", 0.6609, 0.6733, 0.6296], ["Ba", 0.6177, 0.3244, 0.7757], ["Ba", 0.5635, 0.9024, 0.6246], ["O", 0.6996, 0.1996, 0.6293], ["O", 0.419, 0.5975, 0.8586], ["O", 0.9679, 0.9802, 0.7674], ["O", 0.1853, 0.8754, 0.591], ["Ba", 0.5059, 0.6252, 0.8073], ["O", 0.4776, 0.4624, 0.9654], ["O", 0.3873, 0.1112, 0.7093], ["B", 0.1133, 0.1815, 0.6045], ["O", 0.1536, 0.3673, 0.9626], ["O", 0.5894, 0.6028, 0.7488], ["O", 0.0405, 0.8249, 0.7183], ["B", 0.7124, 0.2059, 0.6026], ["O", 0.5603, 0.5379, 0.5907], ["Ba", 0.2371, 0.9934, 0.7533], ["Ba", 0.3543, 0.413, 0.7277], ["O", 0.6557, 0.6829, 0.8751], ["Ba", 0.6492, 0.7026, 0.6788], ["B", 0.2455, 0.0464, 0.8197], ["B", 0.2911, 0.2694, 0.7913], ["O", 0.9657, 0.5146, 0.6638], ["O", 0.8472, 0.6432, 0.6727], ["B", 0.7404, 0.235, 0.9525], ["O", 0.7262, 0.8075, 0.7742], ["O", 0.0442, 0.3207, 0.7204], ["O", 0.8941, 0.8418, 0.9235], ["B", 0.8561, 0.0253, 0.8424], ["Ba", 0.3279, 0.141, 0.658], ["O", 0.8355, 0.7108, 0.9635], ["Ba", 0.7288, 0.0613, 0.7804], ["Ba", 0.3615, 0.4866, 0.6226], ["O", 0.9298, 0.4057, 0.8811], ["O", 0.2744, 0.765, 0.7609], ["Ba", 0.7937, 0.5596, 0.7253], ["O", 0.6767, 0.2986, 0.965], ["O", 0.8202, 0.1864, 0.9637], ["B", 0.9093, 0.8375, 0.9499], ["B", 0.9136, 0.2912, 0.7299], ["O", 0.0366, 0.5041, 0.9638], ["Ba", 0.1367, 0.6069, 0.721], ["B", 0.0723, 0.8518, 0.6921], ["B", 0.8733, 0.8651, 0.7792], ["O", 0.1688, 0.308, 0.5913], ["O", 0.1011, 0.3374, 0.8882], ["B", 0.52, 0.2264, 0.7052], ["O", 0.6696, 0.8028, 0.5914], ["O", 0.5208, 0.4501, 0.859], ["B", 0.3651, 0.6044, 0.6788], ["O", 0.968, 0.0601, 0.8544], ["O", 0.658, 0.2125, 0.8126], ["Ba", 0.9456, 0.0306, 0.7156], ["O", 0.8138, 0.6939, 0.593], ["O", 0.2669, 0.9564, 0.806], ["O", 0.8619, 0.1803, 0.8984], ["O", 0.35, 0.6817, 0.5949], ["B", 0.6665, 0.744, 0.7488], ["O", 0.0235, 0.0561, 0.5916], ["O", 0.4276, 0.3428, 0.9245], ["O", 0.2374, 0.0451, 0.8474], ["Ba", 0.5073, 0.9952, 0.8393], ["B", 0.7344, 0.1783, 0.9009], ["Ba", 0.255, 0.3003, 0.8546], ["B", 0.13, 0.4715, 0.9538], ["Ba", 0.614, 0.6362, 0.9252], ["O", 0.4876, 0.983, 0.7585], ["B", 0.6736, 0.6779, 0.6008], ["O", 0.7008, 0.5537, 0.8087], ["O", 0.344, 0.2058, 0.9633], ["Ba", 0.8408, 0.237, 0.67], ["Ba", 0.9244, 0.8057, 0.8698], ["Ba", 0.1716, 0.6858, 0.625], ["Ba", 0.1806, 0.6167, 0.8789], ["B", 0.4054, 0.8556, 0.7715], ["O", 0.8976, 0.7853, 0.7979], ["O", 0.3026, 0.9141, 0.8771], ["O", 0.2305, 0.155, 0.8096], ["O", 0.3813, 0.6876, 0.6572], ["B", 0.5249, 0.8632, 0.9541], ["O", 0.6367, 0.1434, 0.8824], ["O", 0.9793, 0.5159, 0.5952], ["O", 0.0933, 0.749, 0.6782], ["B", 0.9626, 0.6298, 0.6712], ["O", 0.7632, 0.1282, 0.5904], ["O", 0.4543, 0.8265, 0.7943], ["Ba", 0.0682, 0.1424, 0.9232]]}, "structure_after_r2scan": {"lattice_angstrom": [[9.567, 5.524, 0.0], [-9.567, 5.524, 0.0], [0.0, 0.0, 50.49]], "sites_fractional": [["Ga", 0.9968, 0.503, 0.5593], ["Ga", 0.1659, 0.8344, 0.5552], ["Ga", 0.0043, 0.0075, 0.5556], ["Ga", 0.1669, 0.3317, 0.555], ["Ga", 0.3335, 0.6673, 0.5593], ["Ga", 0.3343, 0.1636, 0.5565], ["Ga", 0.5079, 0.5061, 0.5555], ["Ga", 0.6698, 0.8317, 0.5558], ["Ga", 0.5021, 0.001, 0.5478], ["Ga", 0.6671, 0.331, 0.5542], ["Ga", 0.832, 0.6716, 0.5566], ["Ga", 0.8272, 0.163, 0.5562], ["N", 0.1672, 0.667, 0.5442], ["N", 0.3341, 0.9994, 0.5417], ["N", 0.1724, 0.1679, 0.5421], ["N", 0.3353, 0.5018, 0.5442], ["N", 0.5015, 0.8324, 0.5435], ["N", 0.499, 0.3323, 0.5438], ["N", 0.6691, 0.6697, 0.5411], ["N", 0.8342, 0.0013, 0.5433], ["N", 0.6677, 0.1672, 0.5404], ["N", 0.8315, 0.5032, 0.5436], ["N", 0.0003, 0.8374, 0.5436], ["N", 0.9968, 0.3331, 0.5448], ["Ga", 0.1666, 0.6659, 0.5055], ["Ga", 0.3315, 0.0, 0.5033], ["Ga", 0.1675, 0.1669, 0.5042], ["Ga", 0.3339, 0.5007, 0.5053], ["Ga", 0.4998, 0.8302, 0.5042], ["Ga", 0.4994, 0.3333, 0.5049], ["Ga", 0.6675, 0.6668, 0.5038], ["Ga", 0.8335, 0.0001, 0.5047], ["Ga", 0.6687, 0.1685, 0.5026], ["Ga", 0.8342, 0.5016, 0.5051], ["Ga", 0.9992, 0.8335, 0.5048], ["Ga", 0.9994, 0.3341, 0.5055], ["N", 0.0, 0.5, 0.4916], ["N", 0.1667, 0.8333, 0.4916], ["N", 0.0, 0.0, 0.4916], ["N", 0.1667, 0.3333, 0.4916], ["N", 0.3333, 0.6667, 0.4916], ["N", 0.3333, 0.1667, 0.4916], ["N", 0.5, 0.5, 0.4916], ["N", 0.6667, 0.8333, 0.4916], ["N", 0.5, 0.0, 0.4916], ["N", 0.6667, 0.3333, 0.4916], ["N", 0.8333, 0.6667, 0.4916], ["N", 0.8333, 0.1667, 0.4916], ["Ga", 0.0, 0.5, 0.4528], ["Ga", 0.1667, 0.8333, 0.4528], ["Ga", 0.0, 0.0, 0.4528], ["Ga", 0.1667, 0.3333, 0.4528], ["Ga", 0.3333, 0.6667, 0.4528], ["Ga", 0.3333, 0.1667, 0.4528], ["Ga", 0.5, 0.5, 0.4528], ["Ga", 0.6667, 0.8333, 0.4528], ["Ga", 0.5, 0.0, 0.4528], ["Ga", 0.6667, 0.3333, 0.4528], ["Ga", 0.8333, 0.6667, 0.4528], ["Ga", 0.8333, 0.1667, 0.4528], ["N", 0.1667, 0.6667, 0.4401], ["N", 0.3333, 1.0, 0.4401], ["N", 0.1667, 0.1667, 0.4401], ["N", 0.3333, 0.5, 0.4401], ["N", 0.5, 0.8333, 0.4401], ["N", 0.5, 0.3333, 0.4401], ["N", 0.6667, 0.6667, 0.4401], ["N", 0.8333, 1.0, 0.4401], ["N", 0.6667, 0.1667, 0.4401], ["N", 0.8333, 0.5, 0.4401], ["N", 0.0, 0.8333, 0.4401], ["N", 1.0, 0.3333, 0.4401], ["Ga", 0.1667, 0.6667, 0.4014], ["Ga", 0.3333, 1.0, 0.4014], ["Ga", 0.1667, 0.1667, 0.4014], ["Ga", 0.3333, 0.5, 0.4014], ["Ga", 0.5, 0.8333, 0.4014], ["Ga", 0.5, 0.3333, 0.4014], ["Ga", 0.6667, 0.6667, 0.4014], ["Ga", 0.8333, 1.0, 0.4014], ["Ga", 0.6667, 0.1667, 0.4014], ["Ga", 0.8333, 0.5, 0.4014], ["Ga", 0.0, 0.8333, 0.4014], ["Ga", 1.0, 0.3333, 0.4014], ["N", 0.0, 0.5, 0.3887], ["N", 0.1667, 0.8333, 0.3887], ["N", 0.0, 0.0, 0.3887], ["N", 0.1667, 0.3333, 0.3887], ["N", 0.3333, 0.6667, 0.3887], ["N", 0.3333, 0.1667, 0.3887], ["N", 0.5, 0.5, 0.3887], ["N", 0.6667, 0.8333, 0.3887], ["N", 0.5, 0.0, 0.3887], ["N", 0.6667, 0.3333, 0.3887], ["N", 0.8333, 0.6667, 0.3887], ["N", 0.8333, 0.1667, 0.3887], ["Ga", 0.0, 0.5, 0.3499], ["Ga", 0.1667, 0.8333, 0.3499], ["Ga", 0.0, 0.0, 0.3499], ["Ga", 0.1667, 0.3333, 0.3499], ["Ga", 0.3333, 0.6667, 0.3499], ["Ga", 0.3333, 0.1667, 0.3499], ["Ga", 0.5, 0.5, 0.3499], ["Ga", 0.6667, 0.8333, 0.3499], ["Ga", 0.5, 0.0, 0.3499], ["Ga", 0.6667, 0.3333, 0.3499], ["Ga", 0.8333, 0.6667, 0.3499], ["Ga", 0.8333, 0.1667, 0.3499], ["N", 0.1667, 0.6667, 0.3373], ["N", 0.3333, 1.0, 0.3373], ["N", 0.1667, 0.1667, 0.3373], ["N", 0.3333, 0.5, 0.3373], ["N", 0.5, 0.8333, 0.3373], ["N", 0.5, 0.3333, 0.3373], ["N", 0.6667, 0.6667, 0.3373], ["N", 0.8333, 1.0, 0.3373], ["N", 0.6667, 0.1667, 0.3373], ["N", 0.8333, 0.5, 0.3373], ["N", 0.0, 0.8333, 0.3373], ["N", 1.0, 0.3333, 0.3373], ["H", 0.3333, 1.0, 0.3171], ["H", 0.1667, 0.1667, 0.3171], ["H", 0.3333, 0.5, 0.3171], ["H", 0.5, 0.8333, 0.3171], ["H", 0.6667, 0.6667, 0.3171], ["H", 0.6667, 0.1667, 0.3171], ["H", 0.8333, 0.5, 0.3171], ["H", 0.0, 0.8333, 0.3171], ["H", 1.0, 0.3333, 0.3171], ["Ga", 0.9989, 0.4972, 0.9992], ["Ga", 0.1661, 0.8319, 0.0067], ["Ga", 0.9985, 0.9969, 0.9996], ["Ga", 0.1619, 0.3358, 0.9988], ["Ga", 0.3322, 0.6668, 0.0042], ["Ga", 0.3349, 0.1749, 0.9985], ["Ga", 0.4973, 0.4957, 1.0], ["Ga", 0.662, 0.8333, 0.9996], ["Ga", 0.503, 0.9978, 0.9995], ["Ga", 0.6674, 0.3292, 0.9998], ["Ga", 0.8316, 0.6698, 0.9988], ["Ga", 0.831, 0.1683, 0.9996], ["N", 0.1615, 0.6638, 0.0145], ["N", 0.3347, 0.0035, 0.0107], ["N", 0.1643, 0.1682, 0.0112], ["N", 0.3311, 0.4974, 0.0129], ["N", 0.4996, 0.8343, 0.0145], ["N", 0.503, 0.3326, 0.013], ["N", 0.6632, 0.6664, 0.0119], ["N", 0.8322, 0.9996, 0.0115], ["N", 0.6637, 0.1625, 0.0136], ["N", 0.8338, 0.5027, 0.0111], ["N", 0.9993, 0.8324, 0.0137], ["N", 0.9973, 0.3324, 0.0133], ["Ga", 0.1651, 0.6645, 0.0528], ["Ga", 0.3361, 0.003, 0.0514], ["Ga", 0.1663, 0.1674, 0.0506], ["Ga", 0.333, 0.4984, 0.0515], ["Ga", 0.5013, 0.8346, 0.0522], ["Ga", 0.5011, 0.3335, 0.0513], ["Ga", 0.6658, 0.6667, 0.0508], ["Ga", 0.8328, 0.0004, 0.0507], ["Ga", 0.6668, 0.1663, 0.0515], ["Ga", 0.8335, 0.5005, 0.0505], ["Ga", 0.9979, 0.833, 0.0522], ["Ga", 0.9997, 0.333, 0.0513], ["N", 0.0, 0.5, 0.0641], ["N", 0.1667, 0.8333, 0.0641], ["N", 0.0, 0.0, 0.0641], ["N", 0.1667, 0.3333, 0.0641], ["N", 0.3333, 0.6667, 0.0641], ["N", 0.3333, 0.1667, 0.0641], ["N", 0.5, 0.5, 0.0641], ["N", 0.6667, 0.8333, 0.0641], ["N", 0.5, 0.0, 0.0641], ["N", 0.6667, 0.3333, 0.0641], ["N", 0.8333, 0.6667, 0.0641], ["N", 0.8333, 0.1667, 0.0641], ["Ga", 0.0, 0.5, 0.1029], ["Ga", 0.1667, 0.8333, 0.1029], ["Ga", 0.0, 0.0, 0.1029], ["Ga", 0.1667, 0.3333, 0.1029], ["Ga", 0.3333, 0.6667, 0.1029], ["Ga", 0.3333, 0.1667, 0.1029], ["Ga", 0.5, 0.5, 0.1029], ["Ga", 0.6667, 0.8333, 0.1029], ["Ga", 0.5, 0.0, 0.1029], ["Ga", 0.6667, 0.3333, 0.1029], ["Ga", 0.8333, 0.6667, 0.1029], ["Ga", 0.8333, 0.1667, 0.1029], ["N", 0.1667, 0.6667, 0.1156], ["N", 0.3333, 1.0, 0.1156], ["N", 0.1667, 0.1667, 0.1156], ["N", 0.3333, 0.5, 0.1156], ["N", 0.5, 0.8333, 0.1156], ["N", 0.5, 0.3333, 0.1156], ["N", 0.6667, 0.6667, 0.1156], ["N", 0.8333, 1.0, 0.1156], ["N", 0.6667, 0.1667, 0.1156], ["N", 0.8333, 0.5, 0.1156], ["N", 0.0, 0.8333, 0.1156], ["N", 1.0, 0.3333, 0.1156], ["Ga", 0.1667, 0.6667, 0.1543], ["Ga", 0.3333, 1.0, 0.1543], ["Ga", 0.1667, 0.1667, 0.1543], ["Ga", 0.3333, 0.5, 0.1543], ["Ga", 0.5, 0.8333, 0.1543], ["Ga", 0.5, 0.3333, 0.1543], ["Ga", 0.6667, 0.6667, 0.1543], ["Ga", 0.8333, 1.0, 0.1543], ["Ga", 0.6667, 0.1667, 0.1543], ["Ga", 0.8333, 0.5, 0.1543], ["Ga", 0.0, 0.8333, 0.1543], ["Ga", 1.0, 0.3333, 0.1543], ["N", 0.0, 0.5, 0.167], ["N", 0.1667, 0.8333, 0.167], ["N", 0.0, 0.0, 0.167], ["N", 0.1667, 0.3333, 0.167], ["N", 0.3333, 0.6667, 0.167], ["N", 0.3333, 0.1667, 0.167], ["N", 0.5, 0.5, 0.167], ["N", 0.6667, 0.8333, 0.167], ["N", 0.5, 0.0, 0.167], ["N", 0.6667, 0.3333, 0.167], ["N", 0.8333, 0.6667, 0.167], ["N", 0.8333, 0.1667, 0.167], ["Ga", 0.0, 0.5, 0.2058], ["Ga", 0.1667, 0.8333, 0.2058], ["Ga", 0.0, 0.0, 0.2058], ["Ga", 0.1667, 0.3333, 0.2058], ["Ga", 0.3333, 0.6667, 0.2058], ["Ga", 0.3333, 0.1667, 0.2058], ["Ga", 0.5, 0.5, 0.2058], ["Ga", 0.6667, 0.8333, 0.2058], ["Ga", 0.5, 0.0, 0.2058], ["Ga", 0.6667, 0.3333, 0.2058], ["Ga", 0.8333, 0.6667, 0.2058], ["Ga", 0.8333, 0.1667, 0.2058], ["N", 0.1667, 0.6667, 0.2184], ["N", 0.3333, 1.0, 0.2184], ["N", 0.1667, 0.1667, 0.2184], ["N", 0.3333, 0.5, 0.2184], ["N", 0.5, 0.8333, 0.2184], ["N", 0.5, 0.3333, 0.2184], ["N", 0.6667, 0.6667, 0.2184], ["N", 0.8333, 1.0, 0.2184], ["N", 0.6667, 0.1667, 0.2184], ["N", 0.8333, 0.5, 0.2184], ["N", 0.0, 0.8333, 0.2184], ["N", 1.0, 0.3333, 0.2184], ["H", 0.3333, 1.0, 0.2386], ["H", 0.1667, 0.1667, 0.2386], ["H", 0.3333, 0.5, 0.2386], ["H", 0.5, 0.8333, 0.2386], ["H", 0.6667, 0.6667, 0.2386], ["H", 0.6667, 0.1667, 0.2386], ["H", 0.8333, 0.5, 0.2386], ["H", 0.0, 0.8333, 0.2386], ["H", 1.0, 0.3333, 0.2386], ["B", 0.4154, 0.3411, 0.9499], ["B", 0.5698, 0.5574, 0.8641], ["O", 0.2934, 0.3825, 0.8058], ["O", 0.3668, 0.2646, 0.7746], ["O", 0.9161, 0.558, 0.7749], ["O", 0.3859, 0.4788, 0.6767], ["O", 0.2181, 0.0477, 0.8912], ["O", 0.9102, 0.4016, 0.7225], ["Ba", 0.4505, 0.1134, 0.9209], ["O", 0.0533, 0.6525, 0.8468], ["B", 0.2804, 0.0023, 0.8735], ["B", 0.327, 0.6799, 0.9443], ["O", 0.8302, 0.1607, 0.7309], ["Ba", 0.7796, 0.4189, 0.8478], ["O", 0.4457, 0.7835, 0.9315], ["O", 0.0676, 0.9276, 0.6748], ["Ba", 0.9132, 0.9189, 0.6322], ["O", 0.5108, 0.9752, 0.9627], ["O", 0.3391, 0.1247, 0.5922], ["O", 0.6216, 0.8315, 0.9637], ["Ba", 0.1557, 0.6895, 0.8034], ["B", 0.8598, 0.6236, 0.7889], ["O", 0.224, 0.5602, 0.9329], ["O", 0.7216, 0.2279, 0.9254], ["O", 0.571, 0.3302, 0.7244], ["O", 0.7517, 0.9643, 0.6708], ["O", 0.1472, 0.1787, 0.6301], ["Ba", 0.767, 0.4856, 0.6221], ["O", 0.7534, 0.9494, 0.8314], ["O", 0.3198, 0.7043, 0.97], ["O", 0.6649, 0.286, 0.5892], ["B", 0.2927, 0.9926, 0.6025], ["O", 0.3454, 0.9723, 0.6255], ["O", 0.5389, 0.1491, 0.6932], ["O", 0.723, 0.8221, 0.7283], ["O", 0.9961, 0.9638, 0.964], ["Ba", 0.5577, 0.9364, 0.7162], ["B", 0.9863, 0.3254, 0.8898], ["O", 0.389, 0.6522, 0.7051], ["O", 0.663, 0.6747, 0.6296], ["Ba", 0.62, 0.296, 0.7768], ["Ba", 0.5579, 0.8992, 0.6265], ["O", 0.6869, 0.194, 0.6296], ["O", 0.4622, 0.5886, 0.867], ["O", 0.9839, 0.9917, 0.7671], ["O", 0.1839, 0.873, 0.5908], ["Ba", 0.5392, 0.6144, 0.8068], ["O", 0.4793, 0.4663, 0.9642], ["O", 0.3412, 0.151, 0.7123], ["B", 0.1189, 0.1827, 0.6041], ["O", 0.1552, 0.3666, 0.9626], ["O", 0.5916, 0.6042, 0.7518], ["O", 0.0448, 0.8255, 0.7183], ["B", 0.7043, 0.2024, 0.603], ["O", 0.5605, 0.5392, 0.5906], ["Ba", 0.2259, 0.996, 0.7566], ["Ba", 0.3604, 0.3999, 0.7297], ["O", 0.7002, 0.6402, 0.8758], ["Ba", 0.6584, 0.7001, 0.6793], ["B", 0.2799, 0.0568, 0.8218], ["B", 0.3001, 0.2717, 0.7967], ["O", 0.9588, 0.497, 0.6584], ["O", 0.8271, 0.598, 0.6758], ["B", 0.7478, 0.2414, 0.9523], ["O", 0.7498, 0.8102, 0.7752], ["O", 0.078, 0.3244, 0.7276], ["O", 0.8967, 0.8433, 0.924], ["B", 0.8588, 0.9823, 0.8459], ["Ba", 0.3209, 0.1301, 0.6593], ["O", 0.8354, 0.711, 0.9637], ["Ba", 0.8014, 0.0896, 0.7827], ["Ba", 0.3635, 0.4828, 0.6236], ["O", 0.9561, 0.427, 0.8855], ["O", 0.3205, 0.8064, 0.7571], ["Ba", 0.8032, 0.5587, 0.7279], ["O", 0.678, 0.3005, 0.9645], ["O", 0.8241, 0.19, 0.9638], ["B", 0.9096, 0.8381, 0.9503], ["B", 0.9411, 0.2973, 0.7279], ["O", 0.0376, 0.5032, 0.9637], ["Ba", 0.16, 0.6153, 0.7228], ["B", 0.0619, 0.829, 0.6916], ["B", 0.8969, 0.8642, 0.7763], ["O", 0.1754, 0.3094, 0.5909], ["O", 0.116, 0.3398, 0.888], ["B", 0.4864, 0.21, 0.7104], ["O", 0.6672, 0.8039, 0.5916], ["O", 0.5462, 0.4425, 0.8493], ["B", 0.3734, 0.5972, 0.6797], ["O", 0.966, 0.0127, 0.8593], ["O", 0.7064, 0.2165, 0.8141], ["Ba", 0.9632, 0.0354, 0.7128], ["O", 0.8137, 0.6979, 0.5924], ["O", 0.2939, 0.9658, 0.8069], ["O", 0.8762, 0.1906, 0.898], ["O", 0.3474, 0.6781, 0.5949], ["B", 0.6821, 0.7425, 0.7505], ["O", 0.0247, 0.0591, 0.5911], ["O", 0.4233, 0.3431, 0.9234], ["O", 0.3184, 0.0759, 0.8488], ["Ba", 0.5345, 0.0011, 0.8378], ["B", 0.7506, 0.192, 0.9005], ["Ba", 0.2813, 0.2989, 0.858], ["B", 0.1318, 0.471, 0.9539], ["Ba", 0.6096, 0.6401, 0.9222], ["O", 0.5453, 0.0008, 0.7661], ["B", 0.673, 0.6798, 0.6009], ["O", 0.7431, 0.5576, 0.8034], ["O", 0.345, 0.2088, 0.9627], ["Ba", 0.794, 0.2349, 0.675], ["Ba", 0.9684, 0.7836, 0.8762], ["Ba", 0.1686, 0.6821, 0.6257], ["Ba", 0.2188, 0.619, 0.8784], ["B", 0.4379, 0.8696, 0.7739], ["O", 0.9412, 0.7759, 0.7867], ["O", 0.3189, 0.9074, 0.8791], ["O", 0.2354, 0.1479, 0.8133], ["O", 0.373, 0.6732, 0.6581], ["B", 0.5282, 0.8673, 0.9542], ["O", 0.6535, 0.1578, 0.8819], ["O", 0.9804, 0.5205, 0.5941], ["O", 0.0753, 0.7156, 0.6805], ["B", 0.9486, 0.5971, 0.6716], ["O", 0.754, 0.1235, 0.5905], ["O", 0.4447, 0.8027, 0.7965], ["Ba", 0.0726, 0.1353, 0.9212]]}, "definitions": "The barrier for holes is the channel's valence edge less the insulator's, and that for electrons is the insulator's conduction edge less the channel's. By our own rule, the glass's valence edge passes over one filled level for every 20 anions, which in oxides usually puts it 0.2 to 0.7 eV under the highest, and with nitrogen can put it further. Its conduction edge passes over up to as many empty levels that are spread over fewer than ten atoms.", "run_times": ["r²SCAN and HSE06 on the channel's crystal (4 atoms): 11 s on 16 vCPUs (Intel Xeon).", "melt, quench and vibrations of the glass with PET-MAD, 6 runs (108 atoms): 2,261 to 2,433 s each on 4 vCPUs (AMD EPYC).", "r²SCAN relaxation of the glass in the DFT code, 6 runs (108 atoms): 517 to 604 s each on 16 vCPUs (AMD EPYC).", "levels of the glass in the DFT code, once with HSE06 and twice with dielectric-dependent PBE0, 6 runs (108 atoms): 249 to 600 s each on 16 vCPUs (AMD EPYC, Intel Xeon).", "melt and quench of the insulator on the channel with PET-MAD, 10 runs (294 atoms): 1,033 to 1,606 s each on 16 vCPUs (AMD EPYC).", "r²SCAN relaxation of the stack in the DFT code, 10 runs (384 atoms): 572 to 1,933 s each on 16 vCPUs (AMD EPYC, Intel Xeon)."]}